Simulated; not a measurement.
{"formula": "C12H24Br8Fe3N24", "space_group": "P-3", "property": "band gap", "method": {"name": "HSE06, without phonons or spin–orbit coupling", "program": "dft", "known_error": "In our tests on 44 magnetic insulators of 3d metals, HSE06 missed the measured gap, mostly an edge of absorption, by 0.7 eV on average, and was usually too wide."}, "notes": ["The remaining notes are on the crystal's structure and ground state.", "r²SCAN+rVV10 can choose the wrong magnetic order, or give one to a crystal that really has none."], "caution": "The crystal's structure or ground state is in some doubt; see the notes after the results.", "structure": {"cell": {"a": 12.533, "c": 6.673}, "sites": [["Fe", "1a", 0, 0, 0], ["Fe", "2d", "1/3", "2/3", 0.0402], ["C", "6g", -0.0019, 0.3777, 0.4028], ["C", "6g", 0.0336, 0.8058, 0.7975], ["N", "6g", 0.0308, 0.2908, 0.321], ["N", "6g", 0.0348, 0.143, 0.1663], ["N", "6g", 0.0693, 0.8574, 0.2656], ["N", "6g", 0.1403, 0.3007, 0.3589], ["H", "6g", 0.0086, 0.3799, 0.5648], ["H", "6g", 0.0593, 0.468, 0.3384], ["H", "6g", 0.0972, 0.6534, 0.6361], ["H", "6g", 0.1256, 0.8357, 0.8498], ["Br", "2d", "1/3", "2/3", 0.3896], ["Br", "6g", 0.1548, 0.493, 0.9197]], "relaxed_in": "r²SCAN+rVV10", "starting_structure": "a measured one from the Crystallography Open Database"}, "values": {"band_gap_eV": 2.32, "gap_type": "indirect, but nearly direct", "valence_top_at": "Γ", "conduction_bottom_at": "L", "least_direct_gap_eV": 2.35, "least_direct_gap_at": "L"}, "ground_state": {"method": "r²SCAN+rVV10", "program": "dft", "energy_above_hull_meV_per_atom": 274, "band_gap_eV": 0.68, "magnetic_order": "antiferromagnetic", "kind_of_order_is_decided_in_this_method": false}, "notes_on_the_results": {"notes": ["The remaining notes are on the crystal's structure and ground state.", "The magnetic order is undecided, since the lowest states are too close to rank with confidence."]}, "run_times": {"this_property": ["HSE06 single point with band energies (71 atoms, 9 k-points, bands at 7 k-points, spin-polarised): 2.1 min on 32 vCPUs (AMD EPYC)."]}}